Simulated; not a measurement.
{"formula": "Cu5(NH3)4(CN)6", "space_group": "P2_1/c", "property": "surface energy and band edges", "of": {"face": "(0 1 2)", "terminations": ["H (out of Cu3N2H2C2), with H (out of HC) at 0.56 Å, NH (out of N2H3C) at 0.86 Å, H (out of CuNH) at 1.05 Å, N2H (out of CuN3H) at 1.49 Å, H (out of HC) at 2.00 Å, 2 H at 2.27 Å, Cu2HC (out of Cu3H2C2) at 2.39 Å, N at 2.69 Å, HC at 2.80 Å, NC at 3.07 Å, CuN2H (out of CuN3H) at 3.26 Å and N at 3.56 Å beneath it as cut", "N (out of CuN3H), with 2 H at 0.77 Å, CuHC (out of Cu3H2C2) at 0.89 Å, N at 1.20 Å, C (out of HC) at 1.31 Å, NC at 1.58 Å, CuN (out of CuN3H) at 1.72 Å, N at 2.06 Å, CuN (out of CuNH) at 2.24 Å, NH2C (out of N2H3C) at 2.49 Å, C (out of HC) at 2.66 Å, H at 2.99 Å, Cu3N2HC2 (out of Cu3N2H2C2) at 3.21 Å and H at 3.45 Å beneath it as cut"]}, "method": {"name": "r²SCAN+rVV10 on a slab", "program": "dft"}, "notes": ["The cut isn't flat, but goes round some atoms.", "The slab's two sides differ, so its energy and stress are their means, and any pair of numbers is in the order of the terminations.", "The slab is bare and stoichiometric. A learned potential (PET-OMat) chose its cut.", "The remaining notes are on the crystal's structure and ground state.", "Without a U, the gap in r²SCAN+rVV10 of a compound with moments on an open d shell can be several times too narrow.", "r²SCAN+rVV10 can choose the wrong magnetic order, or give one to a crystal that really has none."], "caution": "Some of these results are doubtful; see the notes after them.", "values": {"mean_surface_energy_J_per_m2": null, "ionisation_energy_eV": null, "electron_affinity_eV": null}, "structure": {"cell": {"a": 7.135, "b": 8.821, "c": 12.654, "beta": 120.45}, "sites": [["Cu", "2a", 0, 0, 0], ["Cu", "4e", 0.3266, 0.1035, 0.5403], ["Cu", "4e", 0.3602, 0.0996, 0.8019], ["C", "4e", 0.0974, 0.015, 0.6825], ["C", "4e", 0.3981, 0.1968, 0.0828], ["C", "4e", 0.4598, 0.204, 0.354], ["N", "4e", 0.0631, 0.0394, 0.3948], ["N", "4e", 0.0875, 0.6566, 0.4177], ["N", "4e", 0.1243, 0.6231, 0.6562], ["N", "4e", 0.4513, 0.07, 0.1071], ["N", "4e", 0.4718, 0.582, 0.1122], ["H", "4e", 0.0051, 0.6501, 0.6748], ["H", "4e", 0.0338, 0.1763, 0.17], ["H", "4e", 0.1271, 0.7598, 0.4595], ["H", "4e", 0.2207, 0.6201, 0.415], ["H", "4e", 0.1945, 0.7227, 0.6544], ["H", "4e", 0.2399, 0.5633, 0.7295]], "relaxed_in": "r²SCAN+rVV10", "starting_structure": "a measured one from the Crystallography Open Database", "slab": {"atoms": 330, "thickness_A": 23.2, "surface_cell": {"a": 7.14, "b": 20.75, "gamma": 92.0}}}, "ground_state": {"method": "r²SCAN+rVV10", "program": "dft", "energy_above_hull_meV_per_atom": 170, "magnetic_order": "antiferromagnetic"}, "notes_on_the_results": {"notes": ["As cut, the slab has an electric field inside, from a polar cut or from charge that passes between its sides, and it wasn't relaxed. Another termination of this face needn't have one. Such a field tilts a slab's levels, and makes its energy depend on its thickness. So its figures are unreliable, and none is given as a value.", "The cut breaks 4.1 Cu–N (1.90 to 1.95 Å) bonds per nm², besides 0.7 Cu–N (2.86 Å) contacts, for the two new faces together.", "The remaining notes are on the crystal's structure and ground state.", "Its volume ends 9% smaller and its cell's a ends 7% shorter than in the measured structure from which it began. The calculation leaves out thermal and zero-point expansion.", "The spins lie 7.1 Å or more apart and hardly couple, so they would be paramagnetic at all but the lowest temperatures."], "on_the_method": {"known_error": "None applies, since it gives no value."}}, "run_times": {"this_property": ["The learned potential PET-OMat, first guess at the structure, which DFT may not use (66 atoms): 33 s on 4 vCPUs (Intel Xeon).", "The learned potential PET-OMat, screening and relaxations of candidate slabs, 8 runs: from 11 s (at most 96 atoms) to 25 min (at most 200 atoms, 11 faces) on 16 vCPUs, summing to 66 min.", "r²SCAN+rVV10 single point, 11 runs (spin-polarised): from 27 s (66 atoms, 18 k-points) to 17 min (66 atoms, 336 k-points) on 16 vCPUs, summing to 55 min.", "r²SCAN+rVV10 single point, 2 runs (spin-polarised, cell with vacuum): 21 min (198 atoms, 35 k-points) and 52 min (330 atoms, 24 k-points) on 32 vCPUs (Intel Xeon).", "r²SCAN+rVV10 relaxation in a fixed cell, 2 runs (spin-polarised, cell with vacuum): 12 min (132 atoms, 6 k-points, 21 steps) and 22 min (198 atoms, 12 k-points, 10 steps) on 16 vCPUs (Intel Xeon).", "r²SCAN+rVV10 single point with band energies (198 atoms, 12 k-points, bands at 17 k-points, spin-polarised, cell with vacuum): 14 min on 16 vCPUs (Intel Xeon).", "r²SCAN+rVV10 single point with band energies (66 atoms, 12 k-points, bands at 1 k-point, spin-polarised): 66 s on 4 vCPUs (Intel Xeon Platinum 8488C).", "r²SCAN+rVV10 single point, out of memory (330 atoms, 28 k-points, spin-polarised, cell with vacuum): 16 s on 16 vCPUs (Intel Xeon).", "HSE06 single point with band energies (66 atoms, 12 k-points, bands at 6 k-points, spin-polarised): 2.5 min on 32 vCPUs (Intel Xeon).", "Together these used 86 vCPU-hours.", "These runs were for 4 cuts of its faces together."]}}